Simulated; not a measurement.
{"formula": "K3Y3HfSe8", "space_group": "R-3m", "property": "orbital make-up of the electronic states", "method": {"name": "r²SCAN+rVV10, with Löwdin's projections of the states", "program": "our DFT code", "known_error": "In our tests on 61 crystals, our DFT code and VASP agreed within 0.05 eV on a centre and 1 point on a share nine times in ten, but another choice of orbitals often changes a share by 10 to 60% of itself, and typically moves a centre by 0.1 eV, or by 0.3 for an early metal's d and 0.7 for a metal's p."}, "notes": ["Our DFT code projects the states on free atoms' orbitals, made orthogonal by Löwdin's method, and our own script averages over energy, so counts and shares are approximate.", "A shell's centre is the mean energy of the middle 80% of its filled states, over all its element's atoms, and its marks are the means around their 10% and 90% points. Its count includes its share of the bonds, so a formally empty shell has one too.", "Energies are from the valence-band top, and states are counted down to −17 eV. A shell may have gaps between its marks, so its centre is a mean and needn't be a level. Weight in a distant band can pull a mark far out, and the centre too.", "The shares of the highest filled and the lowest empty state are means over any states that are degenerate with them. Those within 0.3 eV can differ, since a flatter band nearby can outweigh that state.", "The rest of the states lies in shells that aren't named, such as most elements' outer s, or in no orbital, as between the atoms. Most metals' empty p shells aren't projected on, so their neighbours' counts and shares take in part of that weight.", "The d shell of Y is wide enough to take in part of the neighbours' states, so its weight in the filled states can be too high.", "These states are calculated without spin–orbit coupling, which would split Hf 5d and Se 4p.", "The remaining notes are on the crystal's structure and ground state.", "The gap in r²SCAN+rVV10 is typically 20 to 30% too narrow, by our tests.", "With spin–orbit coupling a gap in r²SCAN+rVV10 is usually too narrow, so it needn't be nearer the real one than the gap without."], "values": {"filled_shells": {"K 3p": {"electrons_per_atom": 6.0, "centre_eV": -13.26, "lower_mark_eV": -13.4, "upper_mark_eV": -12.9}, "Y 4d": {"electrons_per_atom": 1.8, "centre_eV": null, "lower_mark_eV": null, "upper_mark_eV": -1.2}, "Hf 5d": {"electrons_per_atom": 2.5, "centre_eV": null, "lower_mark_eV": null, "upper_mark_eV": -1.6}, "Se 4p": {"electrons_per_atom": 4.8, "centre_eV": -1.76, "lower_mark_eV": -3.0, "upper_mark_eV": -0.6}}, "shares_within_0.3_eV_of_the_valence_band_top_percent": {"Se 4p": 95, "Y 4d": 3, "Hf 5d": 1, "the rest": 2}, "shares_within_0.3_eV_of_the_conduction_band_bottom_percent": {"Y 4d": 43, "Hf 5d": 37, "Se 4p": 11, "the rest": 10}, "shares_of_the_highest_filled_state_percent": {"Se 4p": 99, "the rest": 1}, "shares_of_the_lowest_empty_state_percent": {"Y 4d": 47, "Hf 5d": 34, "Se 4p": 9, "the rest": 10}}, "structure": {"cell": {"a": 8.162, "c": 23.056}, "sites": [["K", "9d", 0.5, 0, 0.5], ["Y", "9e", 0.5, 0, 0], ["Hf", "3a", 0, 0, 0], ["Se", "6c", 0, 0, 0.264], ["Se", "18h", 0.1582, 0.8418, 0.0665]], "relaxed_in": "r²SCAN+rVV10", "starting_structure": "a calculated one from the Alexandria database"}, "ground_state": {"method": "r²SCAN+rVV10", "program": "our DFT code", "energy_above_hull_meV_per_atom": 12, "magnetic_order": "none"}, "notes_on_the_results": {"notes": ["Part of Y 4d lies far down, among the s bands, which pull its lower mark down to −10.9 eV, and can pull its centre too, which comes out at −2.83 eV, so neither is given as a value.", "Part of Hf 5d lies far down, among the s bands, which pull its lower mark down to −9.6 eV, and can pull its centre too, which comes out at −2.85 eV, so neither is given as a value.", "The highest energy at which K 3p holds most of the states is −13.14 eV, and the next band begins 0.55 eV above that."]}, "run_times": {"this_property": ["Our DFT code, r²SCAN+rVV10 single point with density of states (15 atoms, 4×4×4 k-mesh, 8×8×8 k-mesh for the density of states): 48 s on 16 vCPUs (Intel Xeon)."]}}